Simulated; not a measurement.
{"formula": "C20H20F6PS12", "space_group": "P1", "property": "electric field gradients and quadrupole couplings", "method": {"name": "r²SCAN+rVV10", "program": "dft", "known_error": "In our tests on 74 crystals, 83 quadrupole couplings of various elements lay typically 10% from the measured ones, and within 25% four times in five, though small ones can be far off."}, "notes": ["The gradients are for atoms at rest. Vzz is the tensor's principal value of largest size. A coupling is the size of eQVzz/h, for the isotope's tabulated quadrupole moment Q (Stone, IAEA, INDC(NDS)-0833, 2021). A site's number counts its element's sites in the structure's order.", "Our tests had no ²H. Where water or a CH₃, NH₃ or NH₄ group turns, a measured coupling is an average, and can be far smaller."], "caution": "Some of these results are doubtful; see the notes after them.", "values": {"sites": {"C1": {"Vzz_1e21_V_per_m2": 2.97, "asymmetry": 0.45}, "C2": {"Vzz_1e21_V_per_m2": 1.15, "asymmetry": 0.5}, "C3": {"Vzz_1e21_V_per_m2": 1.68, "asymmetry": 0.27}, "C4": {"Vzz_1e21_V_per_m2": 2.18, "asymmetry": 0.2}, "C5": {"Vzz_1e21_V_per_m2": -2.49, "asymmetry": 0.14}, "C6": {"Vzz_1e21_V_per_m2": 2.17, "asymmetry": 0.12}, "C7": {"Vzz_1e21_V_per_m2": 0.65, "asymmetry": 0.56}, "C8": {"Vzz_1e21_V_per_m2": -2.54, "asymmetry": 0.18}, "C9": {"Vzz_1e21_V_per_m2": 2.06, "asymmetry": 0.04}, "C10": {"Vzz_1e21_V_per_m2": -2.42, "asymmetry": 0.25}, "C11": {"Vzz_1e21_V_per_m2": -2.31, "asymmetry": 0.2}, "C12": {"Vzz_1e21_V_per_m2": 2.29, "asymmetry": 0.3}, "C13": {"Vzz_1e21_V_per_m2": 1.62, "asymmetry": 0.24}, "C14": {"Vzz_1e21_V_per_m2": 1.18, "asymmetry": 0.51}, "C15": {"Vzz_1e21_V_per_m2": 2.83, "asymmetry": 0.31}, "C16": {"Vzz_1e21_V_per_m2": 1.68, "asymmetry": 0.2}, "C17": {"Vzz_1e21_V_per_m2": 0.84, "asymmetry": 0.35}, "C18": {"Vzz_1e21_V_per_m2": 2.72, "asymmetry": 0.44}, "C19": {"Vzz_1e21_V_per_m2": 2.61, "asymmetry": 0.46}, "C20": {"Vzz_1e21_V_per_m2": 1.57, "asymmetry": 0.13}, "H1": {"Vzz_1e21_V_per_m2": 2.66, "asymmetry": 0.01, "isotope": "2H", "quadrupole_coupling_size_MHz": 0.184, "highest_NQR_line_MHz": 0.139}, "H2": {"Vzz_1e21_V_per_m2": 2.87, "asymmetry": 0.08, "isotope": "2H", "quadrupole_coupling_size_MHz": 0.198, "highest_NQR_line_MHz": 0.153}, "H3": {"Vzz_1e21_V_per_m2": 2.8, "asymmetry": 0.08, "isotope": "2H", "quadrupole_coupling_size_MHz": 0.194, "highest_NQR_line_MHz": 0.149}, "H4": {"Vzz_1e21_V_per_m2": 2.81, "asymmetry": 0.03, "isotope": "2H", "quadrupole_coupling_size_MHz": 0.194, "highest_NQR_line_MHz": 0.147}, "H5": {"Vzz_1e21_V_per_m2": 2.79, "asymmetry": 0.02, "isotope": "2H", "quadrupole_coupling_size_MHz": 0.193, "highest_NQR_line_MHz": 0.146}, "H6": {"Vzz_1e21_V_per_m2": 2.82, "asymmetry": 0.03, "isotope": "2H", "quadrupole_coupling_size_MHz": 0.195, "highest_NQR_line_MHz": 0.148}, "H7": {"Vzz_1e21_V_per_m2": 2.7, "asymmetry": 0.05, "isotope": "2H", "quadrupole_coupling_size_MHz": 0.186, "highest_NQR_line_MHz": 0.142}, "H8": {"Vzz_1e21_V_per_m2": 2.69, "asymmetry": 0.04, "isotope": "2H", "quadrupole_coupling_size_MHz": 0.186, "highest_NQR_line_MHz": 0.141}, "H9": {"Vzz_1e21_V_per_m2": 2.81, "asymmetry": 0.07, "isotope": "2H", "quadrupole_coupling_size_MHz": 0.194, "highest_NQR_line_MHz": 0.149}, "H10": {"Vzz_1e21_V_per_m2": 2.83, "asymmetry": 0.08, "isotope": "2H", "quadrupole_coupling_size_MHz": 0.196, "highest_NQR_line_MHz": 0.151}, "H11": {"Vzz_1e21_V_per_m2": 2.82, "asymmetry": 0.03, "isotope": "2H", "quadrupole_coupling_size_MHz": 0.195, "highest_NQR_line_MHz": 0.148}, "H12": {"Vzz_1e21_V_per_m2": 2.74, "asymmetry": 0.04, "isotope": "2H", "quadrupole_coupling_size_MHz": 0.189, "highest_NQR_line_MHz": 0.144}, "H13": {"Vzz_1e21_V_per_m2": 2.68, "asymmetry": 0.05, "isotope": "2H", "quadrupole_coupling_size_MHz": 0.185, "highest_NQR_line_MHz": 0.141}, "H14": {"Vzz_1e21_V_per_m2": 2.67, "asymmetry": 0.01, "isotope": "2H", "quadrupole_coupling_size_MHz": 0.185, "highest_NQR_line_MHz": 0.139}, "H15": {"Vzz_1e21_V_per_m2": 2.76, "asymmetry": 0.03, "isotope": "2H", "quadrupole_coupling_size_MHz": 0.191, "highest_NQR_line_MHz": 0.145}, "H16": {"Vzz_1e21_V_per_m2": 2.81, "asymmetry": 0.04, "isotope": "2H", "quadrupole_coupling_size_MHz": 0.194, "highest_NQR_line_MHz": 0.147}, "H17": {"Vzz_1e21_V_per_m2": 2.77, "asymmetry": 0.03, "isotope": "2H", "quadrupole_coupling_size_MHz": 0.191, "highest_NQR_line_MHz": 0.145}, "H18": {"Vzz_1e21_V_per_m2": 2.71, "asymmetry": 0.05, "isotope": "2H", "quadrupole_coupling_size_MHz": 0.187, "highest_NQR_line_MHz": 0.143}, "H19": {"Vzz_1e21_V_per_m2": 2.68, "asymmetry": 0.04, "isotope": "2H", "quadrupole_coupling_size_MHz": 0.185, "highest_NQR_line_MHz": 0.141}, "H20": {"Vzz_1e21_V_per_m2": 2.71, "asymmetry": 0.04, "isotope": "2H", "quadrupole_coupling_size_MHz": 0.187, "highest_NQR_line_MHz": 0.142}, "P": {"Vzz_1e21_V_per_m2": 0.39, "asymmetry": 0.37}, "S1": {"Vzz_1e21_V_per_m2": 19.3, "asymmetry": 0.88, "Vzz_axis": "at 51° to its shortest bond (to C)", "isotope": "33S", "quadrupole_coupling_size_MHz": 32.4, "highest_NQR_line_MHz": 18.2}, "S2": {"Vzz_1e21_V_per_m2": 19.2, "asymmetry": 0.86, "Vzz_axis": "at 51° to its shortest bond (to C)", "isotope": "33S", "quadrupole_coupling_size_MHz": 32.2, "highest_NQR_line_MHz": 18.0}, "S3": {"Vzz_1e21_V_per_m2": -23.3, "asymmetry": 0.82, "Vzz_axis": "at 89° to its shortest bond (to C)", "isotope": "33S", "quadrupole_coupling_size_MHz": 39.1, "highest_NQR_line_MHz": 21.6}, "S4": {"Vzz_1e21_V_per_m2": -20.3, "asymmetry": 0.97, "Vzz_axis": "at 90° to its shortest bond (to C)", "isotope": "33S", "quadrupole_coupling_size_MHz": 34.0, "highest_NQR_line_MHz": 19.5}, "S5": {"Vzz_1e21_V_per_m2": -20.1, "asymmetry": 0.99, "isotope": "33S", "quadrupole_coupling_size_MHz": 33.8, "highest_NQR_line_MHz": 19.4}, "S6": {"Vzz_1e21_V_per_m2": -22.8, "asymmetry": 0.85, "Vzz_axis": "at 89° to its shortest bond (to C)", "isotope": "33S", "quadrupole_coupling_size_MHz": 38.3, "highest_NQR_line_MHz": 21.3}, "S7": {"Vzz_1e21_V_per_m2": 19.2, "asymmetry": 0.87, "Vzz_axis": "at 50° to its shortest bond (to C)", "isotope": "33S", "quadrupole_coupling_size_MHz": 32.2, "highest_NQR_line_MHz": 18.0}, "S8": {"Vzz_1e21_V_per_m2": 19.3, "asymmetry": 0.88, "Vzz_axis": "at 51° to its shortest bond (to C)", "isotope": "33S", "quadrupole_coupling_size_MHz": 32.4, "highest_NQR_line_MHz": 18.1}, "S9": {"Vzz_1e21_V_per_m2": -20.2, "asymmetry": 0.96, "Vzz_axis": "at 90° to its shortest bond (to C)", "isotope": "33S", "quadrupole_coupling_size_MHz": 33.8, "highest_NQR_line_MHz": 19.3}, "S10": {"Vzz_1e21_V_per_m2": -24.0, "asymmetry": 0.78, "Vzz_axis": "at 89° to its shortest bond (to C)", "isotope": "33S", "quadrupole_coupling_size_MHz": 40.3, "highest_NQR_line_MHz": 22.1}, "S11": {"Vzz_1e21_V_per_m2": -24.2, "asymmetry": 0.76, "Vzz_axis": "at 89° to its shortest bond (to C)", "isotope": "33S", "quadrupole_coupling_size_MHz": 40.6, "highest_NQR_line_MHz": 22.1}, "S12": {"Vzz_1e21_V_per_m2": -20.0, "asymmetry": 0.98, "isotope": "33S", "quadrupole_coupling_size_MHz": 33.6, "highest_NQR_line_MHz": 19.3}, "F1": {"Vzz_1e21_V_per_m2": 18.8, "asymmetry": 0.03}, "F2": {"Vzz_1e21_V_per_m2": 18.9, "asymmetry": 0.03}, "F3": {"Vzz_1e21_V_per_m2": 18.9, "asymmetry": 0.04}, "F4": {"Vzz_1e21_V_per_m2": 18.9, "asymmetry": 0.01}, "F5": {"Vzz_1e21_V_per_m2": 19.0, "asymmetry": 0.0}, "F6": {"Vzz_1e21_V_per_m2": 19.0, "asymmetry": 0.05}}}, "structure": {"cell": {"a": 6.586, "b": 8.54, "c": 13.896, "alpha": 104.3, "beta": 92.86, "gamma": 109.76}, "sites": [["C", "1a", 0, 0, 0], ["C", "1a", 0.0039, 0.9, 0.077], ["C", "1a", 0.1096, 0.0278, 0.8119], ["C", "1a", 0.1411, 0.1181, 0.647], ["C", "1a", 0.1979, 0.4885, 0.0264], ["C", "1a", 0.2046, 0.152, 0.5597], ["C", "1a", 0.229, 0.9414, 0.132], ["C", "1a", 0.2201, 0.2142, 0.3882], ["C", "1a", 0.3621, 0.5049, 0.8648], ["C", "1a", 0.3797, 0.4535, 0.0386], ["C", "1a", 0.3991, 0.1781, 0.406], ["C", "1a", 0.4133, 0.5378, 0.7758], ["C", "1a", 0.4303, 0.6395, 0.6152], ["C", "1a", 0.4636, 0.73, 0.3409], ["C", "1a", 0.5693, 0.7514, 0.4465], ["C", "1a", 0.6219, 0.6169, 0.6328], ["C", "1a", 0.6306, 0.801, 0.2756], ["C", "1a", 0.6982, 0.6339, 0.4445], ["C", "1a", 0.7673, 0.9435, 0.9496], ["C", "1a", 0.929, 0.0658, 0.7943], ["H", "1a", 0.0643, 0.1391, 0.0366], ["H", "1a", 0.0889, 0.4953, 0.0815], ["H", "1a", 0.1737, 0.2455, 0.3216], ["H", "1a", 0.2164, 0.8775, 0.1917], ["H", "1a", 0.3109, 0.0805, 0.1655], ["H", "1a", 0.3337, 0.8969, 0.0821], ["H", "1a", 0.3476, 0.7974, 0.3478], ["H", "1a", 0.3672, 0.5927, 0.306], ["H", "1a", 0.4388, 0.4268, 0.1046], ["H", "1a", 0.5179, 0.175, 0.3551], ["H", "1a", 0.5479, 0.7949, 0.204], ["H", "1a", 0.5954, 0.4986, 0.4113], ["H", "1a", 0.6655, 0.9659, 0.0074], ["H", "1a", 0.6746, 0.8865, 0.4813], ["H", "1a", 0.7051, 0.8064, 0.9085], ["H", "1a", 0.7316, 0.9365, 0.3114], ["H", "1a", 0.7371, 0.7269, 0.2594], ["H", "1a", 0.8296, 0.6666, 0.3997], ["H", "1a", 0.8996, 0.9339, 0.131], ["H", "1a", 0.9259, 0.7608, 0.0399], ["P", "1a", 0.8233, 0.34, 0.2155], ["S", "1a", 0.0548, 0.2176, 0.4811], ["S", "1a", 0.1295, 0.5216, 0.9135], ["S", "1a", 0.1835, 0.9566, 0.9103], ["S", "1a", 0.2442, 0.5896, 0.6987], ["S", "1a", 0.2927, 0.0538, 0.7246], ["S", "1a", 0.3401, 0.7037, 0.5175], ["S", "1a", 0.4462, 0.1381, 0.5193], ["S", "1a", 0.5273, 0.4445, 0.9391], ["S", "1a", 0.6531, 0.5308, 0.7316], ["S", "1a", 0.7242, 0.0676, 0.8679], ["S", "1a", 0.8385, 0.6565, 0.5652], ["S", "1a", 0.9032, 0.1364, 0.6883], ["F", "1a", 0.0537, 0.3163, 0.1959], ["F", "1a", 0.5939, 0.3647, 0.2351], ["F", "1a", 0.7137, 0.1364, 0.207], ["F", "1a", 0.7537, 0.299, 0.0961], ["F", "1a", 0.8919, 0.3804, 0.335], ["F", "1a", 0.9357, 0.5441, 0.224]], "relaxed_in": "r²SCAN+rVV10", "starting_structure": "a measured one from the Crystallography Open Database"}, "ground_state": {"method": "r²SCAN+rVV10", "program": "dft", "energy_above_hull_meV_per_atom": 146, "magnetic_order": "none"}, "notes_on_the_results": {"notes": ["By Löwdin's projections, S10's p orbital along the axis of Vzz holds 1.80 electrons, and the two across it 1.13 each on average; S11's p orbital along the axis of Vzz holds 1.81 electrons, and the two across it 1.13 each on average; S3's p orbital along the axis of Vzz holds 1.80 electrons, and the two across it 1.14 each on average. These counts move charge from anions to cations, so they compare only between sites with like neighbours, and to about 0.03 electron. In our tests such counts followed large changes of a gradient, but not always those of about 10%.", "At C1, C2, C3, C4, C5, C6, C7, C8, C9, C10, C11, C12, C13, C14, C15, C16, C17, C18, C19, C20, H1, H2, H3, H4, H5, H6, H7, H8, H9, H10, H11, H12, H13, H14, H15, H16, H17, H18, H19, H20, P, F1, F2, F3, F4, F5 and F6, a coarser mesh of k-points may change the gradient by up to a quarter, or by 0.04 × 10²¹ V/m² where it is small.", "Where the asymmetry is near 1, Vzz's sign and axis say little.", "The remaining notes are on the crystal's structure and ground state.", "The ground state's Fermi level lies about 0.7 eV above a gap of about 0.4 eV, with 3 electrons between them for every 59 atoms, and about 0.1 eV below a gap of about 1.5 eV, with 1 hole between them for every 59 atoms."]}, "run_times": {"this_property": ["r²SCAN+rVV10 single point with electric field gradients, 2 runs (59 atoms): 1.8 min (100 k-points) and 3.5 min (162 k-points) on 16 vCPUs (Intel Xeon).", "r²SCAN+rVV10 single point (59 atoms, 144 k-points): 3.6 min on 16 vCPUs (Intel Xeon).", "Together these used 2.4 vCPU-hours."]}}